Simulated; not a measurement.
{"material": "amorphous Bi₂₈Ti₇Te₆₅ oxide", "nominal_atomic_percent": {"Bi": 9.79, "O": 65.03, "Te": 22.73, "Ti": 2.45}, "how_its_cells_were_made": "The learned potential PET-MAD-S 1.6 cooled 6 melts of about 102 atoms (starting temperature 3400 to 4100 K) at 75 to 89 K/ps, with its pressure corrected to DFT's, to 45% of their starting temperature, and then to 300 K in a few ps. VASP, in r²SCAN+rVV10 without spin, then relaxed each glass's atoms and volume at 0 K. Springs kept the hot anions from pairing. So fast a quench leaves more disorder than a real glass has, and the composition may really crystallise or unmix.", "cell": "Number 5 of 6. One cell's values scatter about the glass's.", "atoms_in_the_cell": {"Bi": 10, "O": 65, "Te": 23, "Ti": 2}, "structure": {"method": "A learned potential's quench, last relaxed in r²SCAN+rVV10 by our DFT code.", "cubic_cell_side_angstrom": 11.741, "positions_angstrom": {"Bi": [[4.85, 0.92, 3.7], [6.56, 4.91, 9.41], [2.96, 6.21, 9.19], [9.52, 7.26, 6.04], [4.67, 4.54, 6.37], [5.86, 4.46, 1.09], [1.38, 11.01, 5.75], [2.9, 7.15, 1.42], [9.14, 1.71, 3.03], [10.93, 3.71, 5.5]], "O": [[10.63, 8.4, 4.38], [0.28, 10.05, 10.68], [7.46, 7.03, 5.13], [8.54, 2.66, 5.37], [7.77, 3.37, 2.91], [1.05, 2.61, 6.17], [3.49, 4.53, 1.56], [1.47, 7.96, 9.64], [8.95, 9.2, 7.17], [2.07, 0.54, 7.76], [6.96, 11.39, 8.57], [9.86, 10.94, 9.38], [0.77, 4.8, 2.09], [11.55, 10.12, 7.15], [4.4, 0.02, 0.41], [8.05, 9.0, 11.64], [4.5, 3.13, 3.77], [3.94, 7.12, 11.0], [9.62, 11.17, 4.8], [9.3, 5.21, 4.5], [7.04, 0.22, 3.67], [3.26, 5.61, 4.06], [1.65, 8.71, 0.62], [9.32, 3.66, 7.81], [4.11, 10.35, 7.77], [2.67, 5.54, 6.75], [6.84, 5.75, 3.05], [5.43, 10.23, 5.15], [10.57, 7.33, 10.13], [0.15, 0.41, 1.26], [1.25, 7.38, 2.97], [3.52, 8.0, 8.16], [4.29, 7.43, 5.54], [1.17, 6.33, 0.03], [7.88, 9.41, 4.14], [6.23, 8.61, 7.23], [10.89, 2.69, 3.65], [0.26, 10.61, 3.64], [4.86, 5.45, 8.27], [3.5, 9.9, 10.34], [6.58, 3.47, 7.44], [10.52, 4.6, 0.39], [3.34, 0.62, 5.39], [5.53, 2.24, 1.04], [8.27, 6.84, 8.01], [8.53, 7.73, 2.44], [3.68, 2.86, 7.19], [10.65, 8.22, 0.83], [0.25, 5.53, 4.66], [6.45, 7.15, 9.9], [5.34, 1.38, 10.04], [6.03, 7.06, 0.93], [2.63, 9.38, 5.89], [11.03, 1.13, 7.45], [0.1, 1.12, 10.25], [2.56, 2.02, 1.89], [0.22, 4.81, 9.79], [11.07, 6.11, 7.52], [2.62, 11.14, 2.54], [7.86, 4.25, 11.6], [5.74, 1.4, 5.7], [5.09, 4.27, 10.82], [8.02, 1.87, 9.96], [9.26, 1.93, 0.8], [4.08, 9.23, 1.19]], "Te": [[4.32, 1.07, 7.0], [11.53, 6.24, 2.98], [2.81, 10.46, 0.5], [7.55, 4.53, 4.4], [10.0, 11.08, 7.47], [7.3, 10.88, 5.19], [2.48, 6.82, 5.34], [10.88, 11.53, 11.02], [9.28, 3.14, 11.14], [2.8, 3.76, 3.13], [10.34, 5.69, 9.16], [1.25, 0.71, 2.71], [5.54, 8.2, 11.27], [0.91, 2.02, 7.95], [0.64, 4.5, 0.05], [4.2, 1.81, 11.56], [8.12, 2.38, 7.24], [6.96, 0.31, 10.26], [2.54, 9.56, 8.76], [6.87, 7.7, 3.46], [8.92, 7.51, 0.51], [10.23, 9.97, 3.43], [7.58, 8.54, 8.51]], "Ti": [[4.55, 9.13, 6.44], [0.32, 8.21, 11.09]]}}, "density": {"method": "The volume that VASP's r²SCAN+rVV10 gave after the learned potential's quench.", "known_error": "It was 4% from the measured density (root mean square) in 45 oxide glasses and dense films.", "g_per_cm3": 6.32}, "thermal_conductivity": {"method": "Calculated by the harmonic theory of Allen and Feldman, in r²SCAN+rVV10 without spin, by our plane-wave PAW DFT code. That relaxed the cell's atoms again at its volume, to 0.003 eV/Å, and found its force constants by perturbation theory, at 500 eV and Γ. They were interpolated to 4×4×4 wavevectors, with the long-ranged forces of the Born charges. A mode's diffusivity sums its couplings to the others by the heat flux, and we gave that sum's delta function a Gaussian's standard deviation of 0.87 meV, which is four spacings of the lower half of the modes. The modes have Bose–Einstein statistics, and the structure is frozen at every temperature. Anharmonicity, the long free paths of sound waves, any electrons' heat and a film's interfaces are left out.", "known_error": "It usually reads low, and it failed its check on films. For about 55 bulk oxide glasses at room temperature, it gave a median 0.8 of the measured value, and 0.65 to 1.1 for eight in ten. About a quarter of those were measured as diffusivities, which we multiplied by our own heat capacities. For 19 oxide and nitride films the median was 0.8 too, but that range was 0.5 to 1.6, and it predicted the changes between one laboratory's films no better than assuming none. In–Zn and In–Ga–Zn oxides read 0.45 to 0.75, and no oxide of Hf or Zr could be checked. Other temperatures are nearly unchecked, and the cold values can be much lower still, as Si₃N₄'s was at 100 K.", "cautions": ["Some of these results are doubtful; see the notes after them."], "at_300_k_w_per_m_k": 0.505, "along_x_y_and_z_at_300_k_w_per_m_k": [0.51, 0.518, 0.487], "by_temperature_w_per_m_k": {"100 K": 0.292, "150 K": 0.373, "200 K": 0.431, "250 K": 0.474, "300 K": 0.505, "400 K": 0.545, "500 K": 0.567, "600 K": 0.581}, "notes_on_the_results": {"cautions": ["In this cell, some interpolated modes away from Γ are imaginary, and are left out."]}}, "dielectric_response": {"method": "Perturbation theory in r²SCAN+rVV10 by our DFT code, on a shifted 2×2×2 mesh, with the ions' part from the harmonic modes at Γ. One soft mode can dominate that part in a cell.", "known_error": "These weren't themselves checked against measurements. In 356 oxide cells both constants were a median 2% above those of a method in VASP, whose static constant erred by about 25% against measured oxides. That one was 1.6 to 1.8 times too high for five of nine films with much La or Zr, and only 0.4 to 0.6 of the four highest measured constants, those of Nb₂O₅, SrTa₂O₆, LaLuO₃ and a bismuth borate.", "electronic_dielectric_constant": 4.77, "static_dielectric_constant": 35.3, "mean_born_charges_e": {"Bi": 4.33, "O": -2.32, "Te": 4.17, "Ti": 5.76}}, "run_times": ["r²SCAN+rVV10 relaxation, perturbation theory with a field and Allen–Feldman sums in our DFT code (100 atoms): 967 s on 16 vCPUs (AMD EPYC)."]}